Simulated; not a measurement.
{"formula": "C6H4ClNO3", "space_group": "P2_1/c", "property": "electric field gradients and quadrupole couplings", "method": {"name": "r²SCAN+rVV10", "program": "dft", "known_error": "In our tests on 74 crystals, 83 quadrupole couplings of various elements lay typically 10% from the measured ones, and within 25% four times in five, though small ones can be far off."}, "notes": ["The gradients are for atoms at rest. Vzz is the tensor's principal value of largest size. A coupling is the size of eQVzz/h, for the isotope's tabulated quadrupole moment Q (Stone, IAEA, INDC(NDS)-0833, 2021). A site's number counts its element's sites in the structure's order.", "Our tests had no ²H, and no ¹⁴N in a molecule. Where water or a CH₃, NH₃ or NH₄ group turns, a measured coupling is an average, and can be far smaller.", "The remaining notes are on the crystal's structure and ground state.", "In a crystal of molecules, the gap in r²SCAN+rVV10 was typically 35 to 45% narrower than by G₀W₀ in our tests."], "caution": "Some of these results are doubtful; see the notes after them.", "structure": {"cell": {"a": 5.239, "b": 10.604, "c": 11.501, "beta": 101.56}, "sites": [["C", "4e", 0.0571, 0.189, 0.0525], ["C", "4e", 0.0621, 0.6435, 0.8221], ["C", "4e", 0.0759, 0.1838, 0.5963], ["C", "4e", 0.2262, 0.7274, 0.7769], ["C", "4e", 0.249, 0.6513, 0.3194], ["C", "4e", 0.3781, 0.6792, 0.6916], ["H", "4e", 0.0506, 0.5465, 0.7922], ["H", "4e", 0.1376, 0.5227, 0.4329], ["H", "4e", 0.3741, 0.2253, 0.9012], ["H", "4e", 0.3779, 0.5816, 0.2935], ["O", "4e", 0.1756, 0.1454, 0.9774], ["O", "4e", 0.3713, 0.5689, 0.6609], ["O", "4e", 0.4784, 0.2339, 0.3479], ["N", "4e", 0.1129, 0.614, 0.4009], ["Cl", "4e", 0.2765, 0.0825, 0.5402]], "relaxed_in": "r²SCAN+rVV10", "starting_structure": "a measured one from the Crystallography Open Database"}, "values": {"sites": {"C1": {"Vzz_1e21_V_per_m2": 2.36, "asymmetry": 0.96}, "C2": {"Vzz_1e21_V_per_m2": 3.62, "asymmetry": 0.1}, "C3": {"Vzz_1e21_V_per_m2": 3.0, "asymmetry": 0.75}, "C4": {"Vzz_1e21_V_per_m2": 1.15, "asymmetry": 0.65}, "C5": {"Vzz_1e21_V_per_m2": -3.72, "asymmetry": 0.78}, "C6": {"Vzz_1e21_V_per_m2": 3.39, "asymmetry": 0.84}, "H1": {"Vzz_1e21_V_per_m2": 2.85, "asymmetry": 0.03, "isotope": "2H", "quadrupole_coupling_size_MHz": 0.197, "highest_NQR_line_MHz": 0.149}, "H2": {"Vzz_1e21_V_per_m2": 2.62, "asymmetry": 0.2, "isotope": "2H", "quadrupole_coupling_size_MHz": 0.181, "highest_NQR_line_MHz": 0.145}, "H3": {"Vzz_1e21_V_per_m2": 2.77, "asymmetry": 0.12, "isotope": "2H", "quadrupole_coupling_size_MHz": 0.191, "highest_NQR_line_MHz": 0.149}, "H4": {"Vzz_1e21_V_per_m2": 2.65, "asymmetry": 0.07, "isotope": "2H", "quadrupole_coupling_size_MHz": 0.183, "highest_NQR_line_MHz": 0.14}, "O1": {"Vzz_1e21_V_per_m2": -11.9, "asymmetry": 0.86, "isotope": "17O", "quadrupole_coupling_size_MHz": 7.39, "highest_NQR_line_MHz": 2.0}, "O2": {"Vzz_1e21_V_per_m2": -14.6, "asymmetry": 0.12, "isotope": "17O", "quadrupole_coupling_size_MHz": 9.04, "highest_NQR_line_MHz": 2.7}, "O3": {"Vzz_1e21_V_per_m2": 12.9, "asymmetry": 0.29, "isotope": "17O", "quadrupole_coupling_size_MHz": 7.98, "highest_NQR_line_MHz": 2.36}, "N": {"Vzz_1e21_V_per_m2": -3.48, "asymmetry": 0.84, "isotope": "14N", "quadrupole_coupling_size_MHz": 1.72, "highest_NQR_line_MHz": 1.65}, "Cl": {"Vzz_1e21_V_per_m2": 36.4, "asymmetry": 0.14, "Vzz_axis": "towards a neighbouring C", "isotope": "35Cl", "quadrupole_coupling_size_MHz": 71.8, "highest_NQR_line_MHz": 36.0}}}, "ground_state": {"method": "r²SCAN+rVV10", "program": "dft", "energy_above_hull_meV_per_atom": 218, "magnetic_order": "none"}, "notes_on_the_results": {"notes": ["Among the atoms of Cl, Vzz lies along 2 different directions.", "By Löwdin's projections, Cl's p orbital along the axis of Vzz holds 1.26 electrons, and the two across it 1.93 each on average. These counts move charge from anions to cations, so they compare only between sites with like neighbours, and to about 0.03 electron. In our tests such counts followed large changes of a gradient, but not always those of about 10%.", "Where the asymmetry is near 1, Vzz's sign and axis say little.", "The remaining notes are on the crystal's structure and ground state.", "Its volume ends 7% smaller than in the measured structure from which it began. The calculation leaves out thermal and zero-point expansion."]}, "run_times": {"this_property": ["r²SCAN+rVV10 single point with electric field gradients (60 atoms, 72 k-points): 38 s on 16 vCPUs (Intel Xeon).", "r²SCAN+rVV10 single point (60 atoms, 72 k-points): 79 s on 16 vCPUs (Intel Xeon).", "Together these used 31 vCPU-minutes."]}}